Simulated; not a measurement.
{"formula": "C7H6CoN4", "space_group": "C2/c", "property": "electric field gradients and quadrupole couplings", "method": {"name": "r²SCAN+rVV10", "program": "dft", "known_error": "In our tests on 74 crystals, none a known magnet or with a U, 83 quadrupole couplings lay typically 10% from the measured ones, but small ones can be far off, and in four salts with nearly degenerate d orbitals Fe's Mössbauer splittings were mostly 1.6 to 3 times too large."}, "notes": ["The gradients are for atoms at rest. Vzz is the tensor's principal value of largest size. A coupling is the size of eQVzz/h, for the isotope's tabulated quadrupole moment Q (Stone, IAEA, INDC(NDS)-0833, 2021). A site's number counts its element's sites in the structure's order.", "The gradients are those of the magnetic state, whose order, uneven filling of the orbitals or slight distortion can give a site a gradient or an asymmetry that the structure's symmetry forbids. Where it makes a site's atoms differ, the largest is given. An NQR line leaves out the hyperfine field of that order, which would split it.", "Our tests had no ²H, and no ¹⁴N in a molecule. Where water or a CH₃, NH₃ or NH₄ group turns, a measured coupling is an average, and can be far smaller.", "The remaining notes are on the crystal's structure and ground state.", "Without a U, the gap in r²SCAN+rVV10 of a compound with moments on an open d shell can be several times too narrow.", "r²SCAN+rVV10 can choose the wrong magnetic order, or give one to a crystal that really has none."], "caution": "Some of these results are doubtful; see the notes after them.", "values": {"sites": {"Co": {"Vzz_1e21_V_per_m2": 3.03, "asymmetry": 0.79, "Vzz_axis": "along b", "isotope": "59Co", "quadrupole_coupling_size_MHz": 30.8, "highest_NQR_line_MHz": 6.15}, "C1": {"Vzz_1e21_V_per_m2": -0.98, "asymmetry": 0.85}, "C2": {"Vzz_1e21_V_per_m2": 1.44, "asymmetry": 0.21}, "C3": {"Vzz_1e21_V_per_m2": -1.79, "asymmetry": 0.4}, "C4": {"Vzz_1e21_V_per_m2": -1.65, "asymmetry": 0.36}, "N1": {"Vzz_1e21_V_per_m2": 6.69, "asymmetry": 0.44, "isotope": "14N", "quadrupole_coupling_size_MHz": 3.31, "highest_NQR_line_MHz": 2.85}, "N2": {"Vzz_1e21_V_per_m2": 6.51, "asymmetry": 0.53, "isotope": "14N", "quadrupole_coupling_size_MHz": 3.22, "highest_NQR_line_MHz": 2.84}, "H1": {"Vzz_1e21_V_per_m2": 2.72, "asymmetry": 0.03, "isotope": "2H", "quadrupole_coupling_size_MHz": 0.188, "highest_NQR_line_MHz": 0.142}, "H2": {"Vzz_1e21_V_per_m2": 2.93, "asymmetry": 0.08, "isotope": "2H", "quadrupole_coupling_size_MHz": 0.203, "highest_NQR_line_MHz": 0.156}, "H3": {"Vzz_1e21_V_per_m2": 2.99, "asymmetry": 0.08, "isotope": "2H", "quadrupole_coupling_size_MHz": 0.207, "highest_NQR_line_MHz": 0.159}}}, "structure": {"cell": {"a": 9.562, "b": 14.054, "c": 6.977, "beta": 117.82}, "sites": [["Co", "4e", 0, 0.0191, 0.25], ["C", "4e", 0, 0.7175, 0.25], ["C", "8f", 0.1463, 0.3415, 0.8224], ["C", "8f", 0.2139, 0.4027, -0.0003], ["C", "8f", 0.2458, 0.3492, 0.7279], ["N", "8f", 0.1347, 0.0902, 0.1579], ["N", "8f", 0.1553, 0.0569, 0.9901], ["H", "8f", 0.0114, 0.2357, 0.8819], ["H", "8f", 0.1761, 0.4198, 0.1197], ["H", "8f", 0.2363, 0.3161, 0.5826]], "relaxed_in": "r²SCAN+rVV10", "starting_structure": "a measured one from the Crystallography Open Database"}, "ground_state": {"method": "r²SCAN+rVV10", "program": "dft", "energy_above_hull_meV_per_atom": 230, "magnetic_order": "antiferromagnetic"}, "notes_on_the_results": {"notes": ["By Löwdin's projections, Co's d orbitals hold 7.32 electrons, and dxy + dx²−y² − (dxz + dyz)/2 − dz² is +0.05, with z along the axis of Vzz. These counts move charge from anions to cations, so they compare only between sites with like neighbours, and to about 0.03 electron. A positive imbalance makes Vzz more positive, but uneven p orbitals, which aren't counted, often outweigh it.", "Where the asymmetry is near 1, Vzz's sign and axis say little."]}, "run_times": {"this_property": ["r²SCAN+rVV10 single point with electric field gradients (36 atoms, 96 k-points, spin-polarised): 54 s on 16 vCPUs (AMD EPYC).", "r²SCAN+rVV10 single point (36 atoms, 96 k-points, spin-polarised): 68 s on 16 vCPUs (AMD EPYC).", "Together these used 33 vCPU-minutes."]}}